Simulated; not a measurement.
{"formula": "BaCuZn2", "space_group": "R3m", "property": "plasma frequency and Fermi velocity", "method": {"name": "r²SCAN", "program": "The DFT code and BoltzTraP2 26.3.1", "known_error": "In our tests on 28 metals, its plasma frequencies missed the measured ones by 13% in the median and were mostly too high, most of all in the magnets Fe and FeSn, at 1.7 and 2.6 times the measured."}, "notes": ["BoltzTraP2 interpolated the bands from 264 irreducible k-points. The sums over the Fermi surface are at 300 K, without spin–orbit coupling. The plasma frequency is Drude's, unscreened. All electrons are taken to have one mean free path λ, which isn't calculated. Correlations that make electrons heavier are left out."], "caution": "The crystal's structure or ground state is in some doubt; see the notes after the results.", "values": {"plasma_frequency_eV": 5.14, "rms_fermi_velocity_1e5_m_per_s": 6.86, "resistivity_times_mean_free_path_1e-16_ohm_m2": 14.5, "lowest_plasma_frequency_eV": 2.82, "highest_plasma_frequency_eV": 5.97, "resistivity_times_mean_free_path_along_best_axis_1e-16_ohm_m2": 11.3, "resistivity_times_mean_free_path_along_worst_axis_1e-16_ohm_m2": 32.1}, "structure": {"cell": {"a": 4.335, "c": 17.305}, "sites": [["Ba", "3a", 0, 0, 0], ["Cu", "3a", 0, 0, 0.1861], ["Zn", "3a", 0, 0, 0.5071], ["Zn", "3a", 0, 0, 0.8129]], "relaxed_in": "r²SCAN", "starting_structure": "a calculated one from the Alexandria database"}, "ground_state": {"method": "r²SCAN", "program": "dft", "energy_above_hull_meV_per_atom": 7, "magnetic_order": "none"}, "notes_on_the_results": {"notes": ["The plasma frequency is 5.97 eV in the ab plane and 2.82 along c, with a root mean square of 5.14. On their own k-mesh, these sums have 0.50 states per eV and atom at the Fermi level.", "The resistivity times λ is 11.3 × 10⁻¹⁶ Ω m² in the ab plane and 32.1 along c, with a harmonic mean of 14.5.", "The remaining notes are on the crystal's structure and ground state.", "The crystal lies 7 meV per atom above another structure of this formula, one from Alexandria in space group P2_1/m."]}, "run_times": {"this_property": ["r²SCAN single point with band energies, 3 runs (4 atoms, 500 k-points): from 19 s (bands at 98 k-points) to 36 s (bands at 320 k-points) on 4 vCPUs (Intel Xeon), summing to 77 s.", "BoltzTraP2, band interpolation and Boltzmann transport, 2 runs (4 atoms, 3 bands): 11 s (98 irreducible k-points) and 12 s (264 irreducible k-points) on 4 vCPUs (AMD EPYC).", "Together these used 6.7 vCPU-minutes."]}}